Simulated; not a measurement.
{"material": "amorphous Hf₀.₉Be₀.₁O₁.₉ on monolayer MoSe₂", "family": "amorphous insulators on monolayer channels", "design": {"channel": "MoSe2", "host": "Hf", "guest": "Be", "share": 0.1, "nitrogen": 0}, "what": "one periodic stack of amorphous Hf₀.₉Be₀.₁O₁.₉ and monolayer MoSe₂, with two interfaces", "formula": "Be4Hf37Mo12H8O82Se24", "method": "A stack is periodic, with one perfect trigonal prismatic sheet of 12 formula units between the two faces of a film of the insulator. The film was melted and quenched alone by the learned potential PET-MAD, with every mass set to 25 u, and four hydrogens on each face, which extra anions balance (two H₂O in an oxide). Restraints kept it within 21 Å, the anions apart, and each hydrogen on an anion near its face. That potential, with D3's dispersion, laid the sheet on the film and set the stack's height. Then r²SCAN+rVV10 relaxed its atoms for up to about eight steps at Γ, and r²SCAN at one other k-point lined up the sheet and the film's middle by the potentials at their atoms. The insulator's edges are medians over 6 cells of the glass alone, which PET-MAD quenched and r²SCAN relaxed. They are from PBE0 with 1/ε∞ of exact exchange, in one snapshot of PET-MAD's zero-point and 300 K vibrations. The sheet is cut from the 2H crystal, as r²SCAN+rVV10 relaxes that. Its edges are the free sheet's in HSE06, each moved as spin–orbit coupling moves r²SCAN's. The code is our DFT code, but for the crystal, the spin–orbit shifts and the glass's ε∞, which are VASP's.", "check_against_measurements": {"summary": "This method failed its check, against 20 barriers for holes by photoemission on MoS₂ and WS₂ of one or more layers. A change of insulator was 1.31 eV off (root mean square), where 0.5 was allowed and predicting no change gives 1.28. The values were 1.0 eV off, and the worst, one each of TiO₂ and ZnO, 2.5 eV. Three changes of channel on silica were 0.95 eV off, against 0.57. Six conduction edges by internal photoemission were from 0.4 eV too low to 1.4 eV too high. These figures are from before hydrogen was tethered to the anions in the melt. The channel's gap, which the barrier for electrons subtracts, is unchecked, as are the density, the permittivity and the bonds.", "properties": {}}, "caveats": ["The barriers rest on the dipoles of the film's faces, which the potential and the assumed amount of hydrogen set, and the standard errors leave that out. The potential feels no long-range field, and nothing keeps a film unpolarised. So a stack's barriers are for the film's middle, between faces whose own can differ by 2 eV. An insulator that is grown on a sheet may meet it quite differently, and its screening of the sheet's gap isn't included.", "A stack has a gap if r²SCAN gives it over 0.3 eV at its one k-point. The others are averaged in, and the mean is unsound if they are the majority.", "By our own rule, a cell is partly crystallised if its cations' strongest Bragg peak is over half a perfect crystal's. Glassy ones have 0.15 to 0.4 of it, and some lie between.", "The hybrid's gaps of these glasses can miss those of real films by about 2 eV either way. Silica's is 9.9 eV against a measured 8.9 (Afanas'ev and Stesmans, 2000).", "The quick quench leaves defects in some films, such as molecules of water, or silicon with under four anions."], "this_stack": {"electron_barrier_ev": 1.841, "hole_barrier_ev": 2.449, "r2scan_gap_at_one_k_point_ev": 2.004}, "mean_of_all_stacks": {"electron_barrier_ev": 1.829, "hole_barrier_ev": 2.462, "percent_with_a_gap": 100.0}, "partly_crystallised": false, "strongest_bragg_peak_of_the_cations": 0.261, "closest_pair_across_without_hydrogen": {"atoms": "Se–O", "angstrom": 3.06}, "hydrogens_on_no_anion": 0, "oxygens_with_two_or_more_hydrogens": 0, "quench_ps": 14.1, "structure_from_learned_potential": {"lattice_angstrom": [[11.46, 0.0, 0.0], [-5.73, 9.924, 0.0], [0.0, 0.0, 24.796]], "sites_fractional": [["Mo", 0.1888, 0.6816, 0.0633], ["Se", 0.8546, 0.3482, 0.9974], ["Se", 0.8548, 0.349, 0.1311], ["Mo", 0.3549, 0.015, 0.0637], ["Se", 0.0213, 0.6815, 0.9969], ["Se", 0.0237, 0.683, 0.1297], ["Mo", 0.1873, 0.1812, 0.064], ["Se", 0.854, 0.8485, 0.9973], ["Se", 0.8551, 0.8481, 0.1309], ["Mo", 0.3541, 0.5149, 0.064], ["Se", 0.0203, 0.181, 0.9975], ["Se", 0.0213, 0.1819, 0.131], ["Mo", 0.5213, 0.8482, 0.0642], ["Se", 0.1874, 0.5139, 0.9969], ["Se", 0.188, 0.5156, 0.1307], ["Mo", 0.5192, 0.3462, 0.0637], ["Se", 0.188, 0.0151, 0.9968], ["Se", 0.1887, 0.0152, 0.1301], ["Mo", 0.6873, 0.6829, 0.0642], ["Se", 0.3531, 0.3476, 0.9973], ["Se", 0.3539, 0.348, 0.1308], ["Mo", 0.8545, 0.015, 0.0645], ["Se", 0.521, 0.6818, 0.9972], ["Se", 0.5202, 0.6814, 0.1311], ["Mo", 0.688, 0.1816, 0.0644], ["Se", 0.3556, 0.8487, 0.997], ["Se", 0.354, 0.8481, 0.1306], ["Mo", 0.856, 0.5152, 0.0642], ["Se", 0.5218, 0.181, 0.9973], ["Se", 0.5205, 0.1811, 0.1309], ["Mo", 0.0218, 0.8488, 0.0637], ["Se", 0.6889, 0.5162, 0.9984], ["Se", 0.6852, 0.5134, 0.1293], ["Mo", 0.0214, 0.3482, 0.0641], ["Se", 0.6881, 0.0152, 0.9977], ["Se", 0.6874, 0.0149, 0.1311], ["O", 0.457, 0.4836, 0.355], ["O", 0.9923, 0.4656, 0.7257], ["O", 0.0667, 0.9201, 0.2516], ["Hf", 0.2538, 0.164, 0.4273], ["Hf", 0.0912, 0.9344, 0.5244], ["Hf", 0.0877, 0.6678, 0.7292], ["O", 0.8019, 0.2573, 0.3654], ["O", 0.4179, 0.2979, 0.4749], ["Be", 0.1076, 0.0526, 0.7604], ["Hf", 0.5098, 0.6486, 0.3962], ["Hf", 0.6104, 0.4971, 0.8298], ["O", 0.7827, 0.6836, 0.8546], ["O", 0.1779, 0.387, 0.7424], ["Hf", 0.1608, 0.6183, 0.3584], ["Hf", 0.607, 0.6026, 0.6772], ["Hf", 0.0566, 0.2461, 0.7988], ["O", 0.3782, 0.0014, 0.2922], ["O", 0.801, 0.8133, 0.2798], ["O", 0.9728, 0.1291, 0.7303], ["O", 0.5344, 0.7782, 0.3368], ["O", 0.5009, 0.5837, 0.8425], ["O", 0.2792, 0.7306, 0.7408], ["O", 0.688, 0.3413, 0.4375], ["O", 0.4045, 0.905, 0.6462], ["O", 0.7678, 0.8104, 0.6775], ["O", 0.0125, 0.2889, 0.5504], ["Hf", 0.4321, 0.8885, 0.3312], ["O", 0.0361, 0.9056, 0.7376], ["O", 0.235, 0.2982, 0.6079], ["Hf", 0.1579, 0.466, 0.5864], ["O", 0.2067, 0.4117, 0.8449], ["Hf", 0.7759, 0.8505, 0.4703], ["O", 0.7199, 0.7981, 0.3937], ["O", 0.2299, 0.9954, 0.4608], ["Hf", 0.4136, 0.837, 0.4572], ["O", 0.9334, 0.9956, 0.5325], ["Hf", 0.4441, 0.0392, 0.5848], ["O", 0.0427, 0.9889, 0.6384], ["Hf", 0.3981, 0.7338, 0.6799], ["O", 0.9546, 0.8638, 0.4542], ["O", 0.7045, 0.7833, 0.5486], ["Hf", 0.5444, 0.064, 0.7026], ["O", 0.964, 0.5219, 0.3144], ["O", 0.3842, 0.1956, 0.3677], ["O", 0.7382, 0.1373, 0.7336], ["O", 0.2873, 0.7202, 0.3017], ["O", 0.09, 0.7873, 0.3319], ["O", 0.51, 0.4582, 0.5583], ["O", 0.902, 0.2689, 0.8169], ["Hf", 0.7745, 0.976, 0.7213], ["Hf", 0.7442, 0.9097, 0.3261], ["Hf", 0.0976, 0.8334, 0.4117], ["O", 0.655, 0.3, 0.7127], ["O", 0.8108, 0.0352, 0.4511], ["O", 0.5081, 0.6691, 0.6239], ["Hf", 0.7273, 0.1749, 0.4434], ["Hf", 0.5084, 0.6281, 0.5412], ["Hf", 0.9966, 0.173, 0.4878], ["O", 0.8075, 0.62, 0.3566], ["O", 0.1091, 0.2181, 0.4179], ["O", 0.632, 0.0021, 0.2971], ["O", 0.9074, 0.0899, 0.3285], ["Hf", 0.7924, 0.4407, 0.3644], ["Hf", 0.6303, 0.3423, 0.6348], ["O", 0.823, 0.392, 0.6128], ["O", 0.4374, 0.3766, 0.7821], ["O", 0.5434, 0.7676, 0.4732], ["Hf", 0.9113, 0.7258, 0.2933], ["Hf", 0.3631, 0.501, 0.7864], ["O", 0.3127, 0.5549, 0.5368], ["O", 0.6978, 0.6, 0.7514], ["O", 0.0341, 0.7367, 0.6644], ["O", 0.7969, 0.8932, 0.7853], ["O", 0.7443, 0.1731, 0.5244], ["O", 0.7266, 0.3899, 0.8189], ["O", 0.4189, 0.9113, 0.5281], ["O", 0.2126, 0.1582, 0.716], ["O", 0.4326, 0.0878, 0.7572], ["O", 0.2825, 0.8326, 0.3975], ["O", 0.2188, 0.5609, 0.6598], ["Hf", 0.4082, 0.2314, 0.725], ["O", 0.6063, 0.587, 0.4665], ["Hf", 0.8485, 0.8888, 0.6029], ["O", 0.1338, 0.0117, 0.3712], ["O", 0.4633, 0.6208, 0.7254], ["O", 0.0852, 0.7608, 0.4955], ["O", 0.938, 0.2898, 0.4464], ["Be", 0.0461, 0.8793, 0.6765], ["Hf", 0.23, 0.0355, 0.3008], ["O", 0.645, 0.3659, 0.312], ["Hf", 0.0864, 0.1784, 0.6604], ["Hf", 0.9863, 0.2614, 0.3686], ["O", 0.9456, 0.7901, 0.5743], ["O", 0.3338, 0.6487, 0.4117], ["Hf", 0.8167, 0.3277, 0.7622], ["Hf", 0.9195, 0.6034, 0.5913], ["O", 0.5005, 0.4002, 0.6734], ["Hf", 0.3438, 0.2551, 0.5549], ["O", 0.551, 0.9967, 0.4158], ["O", 0.066, 0.5671, 0.5733], ["O", 0.5558, 0.3754, 0.8918], ["O", 0.2739, 0.0492, 0.5689], ["Be", 0.106, 0.4331, 0.6965], ["Hf", 0.4633, 0.3393, 0.3158], ["Be", 0.9703, 0.6172, 0.4779], ["O", 0.1014, 0.1081, 0.8155], ["O", 0.8324, 0.544, 0.5145], ["O", 0.3134, 0.2169, 0.2674], ["Hf", 0.6218, 0.4302, 0.4931], ["O", 0.979, 0.6743, 0.7863], ["O", 0.852, 0.0612, 0.6331], ["O", 0.6378, 0.1358, 0.6258], ["O", 0.128, 0.4348, 0.3443], ["O", 0.5715, 0.8971, 0.7122], ["O", 0.0022, 0.602, 0.417], ["O", 0.1714, 0.1611, 0.5083], ["O", 0.0253, 0.322, 0.65], ["Hf", 0.8334, 0.2231, 0.5961], ["O", 0.8675, 0.6009, 0.2326], ["Hf", 0.8639, 0.7628, 0.7781], ["O", 0.5379, 0.2559, 0.5592], ["O", 0.7356, 0.5566, 0.6316], ["O", 0.4414, 0.1561, 0.6551], ["H", 0.0255, 0.9594, 0.23], ["H", 0.787, 0.569, 0.2114], ["H", 0.9579, 0.4878, 0.2784], ["H", 0.6757, 0.0988, 0.295], ["H", 0.4874, 0.3597, 0.9179], ["H", 0.7509, 0.7375, 0.8725], ["H", 0.2242, 0.4169, 0.8831], ["H", 0.7186, 0.35, 0.8541]]}, "structure_after_r2scan": {"lattice_angstrom": [[11.46, 0.0, 0.0], [-5.73, 9.924, 0.0], [0.0, 0.0, 24.796]], "sites_fractional": [["Mo", 0.1892, 0.718, 0.0618], ["Se", 0.8549, 0.3841, 0.9952], ["Se", 0.8566, 0.3851, 0.1294], ["Mo", 0.3552, 0.0501, 0.063], ["Se", 0.0224, 0.7177, 0.9947], ["Se", 0.0235, 0.7184, 0.1288], ["Mo", 0.1883, 0.2174, 0.062], ["Se", 0.8552, 0.8843, 0.995], ["Se", 0.8561, 0.8845, 0.1294], ["Mo", 0.3559, 0.5514, 0.062], ["Se", 0.0216, 0.2173, 0.9949], ["Se", 0.0223, 0.2179, 0.1292], ["Mo", 0.5219, 0.8843, 0.0627], ["Se", 0.1889, 0.5509, 0.9949], ["Se", 0.189, 0.5511, 0.129], ["Mo", 0.5211, 0.3829, 0.0618], ["Se", 0.1896, 0.0509, 0.9952], ["Se", 0.1883, 0.0513, 0.1292], ["Mo", 0.6884, 0.7186, 0.0624], ["Se", 0.3545, 0.3839, 0.9949], ["Se", 0.3552, 0.3841, 0.129], ["Mo", 0.8556, 0.051, 0.0622], ["Se", 0.5224, 0.7187, 0.9951], ["Se", 0.5215, 0.7174, 0.1296], ["Mo", 0.6893, 0.2176, 0.0628], ["Se", 0.3561, 0.8849, 0.9953], ["Se", 0.3547, 0.8832, 0.1299], ["Mo", 0.8564, 0.5516, 0.0622], ["Se", 0.5218, 0.2146, 0.9962], ["Se", 0.5222, 0.2178, 0.1299], ["Mo", 0.0224, 0.8842, 0.0619], ["Se", 0.6893, 0.552, 0.9956], ["Se", 0.6867, 0.5501, 0.1279], ["Mo", 0.0222, 0.3842, 0.062], ["Se", 0.6886, 0.051, 0.9956], ["Se", 0.6892, 0.0508, 0.1297], ["O", 0.4568, 0.4707, 0.3561], ["O", 0.9914, 0.4584, 0.7251], ["O", 0.07, 0.9029, 0.2522], ["Hf", 0.2509, 0.151, 0.4279], ["Hf", 0.089, 0.9248, 0.526], ["Hf", 0.091, 0.6602, 0.7287], ["O", 0.802, 0.2475, 0.3664], ["O", 0.4147, 0.2839, 0.476], ["Be", 0.093, 0.0495, 0.757], ["Hf", 0.5088, 0.6362, 0.3968], ["Hf", 0.611, 0.4925, 0.8296], ["O", 0.7872, 0.6764, 0.8541], ["O", 0.1771, 0.3814, 0.744], ["Hf", 0.1591, 0.6101, 0.3585], ["Hf", 0.6071, 0.593, 0.6774], ["Hf", 0.0592, 0.2409, 0.8009], ["O", 0.3819, 0.9916, 0.2954], ["O", 0.8054, 0.8005, 0.2806], ["O", 0.9791, 0.1167, 0.7313], ["O", 0.5355, 0.7645, 0.337], ["O", 0.503, 0.5796, 0.8419], ["O", 0.2815, 0.7175, 0.7422], ["O", 0.6863, 0.3302, 0.4384], ["O", 0.405, 0.8958, 0.6473], ["O", 0.7663, 0.8013, 0.6775], ["O", 0.0117, 0.2791, 0.5515], ["Hf", 0.4351, 0.8777, 0.3337], ["O", 0.0316, 0.9005, 0.7353], ["O", 0.2343, 0.2909, 0.6071], ["Hf", 0.1583, 0.4568, 0.5869], ["O", 0.2111, 0.4009, 0.8471], ["Hf", 0.7747, 0.8437, 0.4706], ["O", 0.7206, 0.7868, 0.3947], ["O", 0.2276, 0.9837, 0.4623], ["Hf", 0.4107, 0.8234, 0.4589], ["O", 0.9283, 0.9871, 0.5331], ["Hf", 0.4444, 0.0298, 0.5858], ["O", 0.0433, 0.9803, 0.6357], ["Hf", 0.4004, 0.7252, 0.6805], ["O", 0.9545, 0.8571, 0.4559], ["O", 0.7038, 0.7698, 0.5486], ["Hf", 0.545, 0.0557, 0.7037], ["O", 0.9617, 0.5158, 0.3131], ["O", 0.3823, 0.1849, 0.3686], ["O", 0.7415, 0.131, 0.733], ["O", 0.2895, 0.7106, 0.3035], ["O", 0.0912, 0.7727, 0.3339], ["O", 0.5082, 0.4464, 0.5591], ["O", 0.9023, 0.2621, 0.816], ["Hf", 0.7751, 0.9685, 0.7214], ["Hf", 0.7452, 0.8951, 0.3261], ["Hf", 0.0951, 0.8217, 0.4132], ["O", 0.6552, 0.292, 0.7133], ["O", 0.8095, 0.0276, 0.4507], ["O", 0.5077, 0.6596, 0.6238], ["Hf", 0.7264, 0.1648, 0.4435], ["Hf", 0.5074, 0.6166, 0.5412], ["Hf", 0.9955, 0.1643, 0.4884], ["O", 0.8101, 0.6112, 0.3572], ["O", 0.1083, 0.2082, 0.4187], ["O", 0.6329, 0.9889, 0.2982], ["O", 0.9062, 0.0764, 0.3303], ["Hf", 0.7932, 0.4316, 0.366], ["Hf", 0.6297, 0.3334, 0.6357], ["O", 0.8225, 0.3831, 0.6136], ["O", 0.4388, 0.3726, 0.7815], ["O", 0.5439, 0.7576, 0.4739], ["Hf", 0.9136, 0.7096, 0.2924], ["Hf", 0.3637, 0.4966, 0.7869], ["O", 0.312, 0.5462, 0.5367], ["O", 0.7008, 0.5923, 0.751], ["O", 0.0371, 0.7299, 0.664], ["O", 0.7968, 0.8853, 0.7852], ["O", 0.7437, 0.1635, 0.5252], ["O", 0.7284, 0.385, 0.8189], ["O", 0.4205, 0.9013, 0.5296], ["O", 0.2127, 0.1524, 0.7141], ["O", 0.4355, 0.0822, 0.7585], ["O", 0.2798, 0.8194, 0.3997], ["O", 0.2194, 0.552, 0.6602], ["Hf", 0.4065, 0.2225, 0.7259], ["O", 0.5978, 0.57, 0.4666], ["Hf", 0.8454, 0.8791, 0.6028], ["O", 0.1327, 0.9986, 0.3719], ["O", 0.4666, 0.6136, 0.7255], ["O", 0.0813, 0.7491, 0.4971], ["O", 0.9369, 0.2801, 0.4473], ["Be", 0.047, 0.8724, 0.6752], ["Hf", 0.2316, 0.0224, 0.3017], ["O", 0.6446, 0.3555, 0.3141], ["Hf", 0.0857, 0.1695, 0.6589], ["Hf", 0.985, 0.2494, 0.3693], ["O", 0.9413, 0.7792, 0.575], ["O", 0.3336, 0.6372, 0.4122], ["Hf", 0.8171, 0.321, 0.7622], ["Hf", 0.9189, 0.5942, 0.5913], ["O", 0.4999, 0.3905, 0.6738], ["Hf", 0.3422, 0.2437, 0.5551], ["O", 0.5477, 0.9822, 0.4167], ["O", 0.0649, 0.5561, 0.5736], ["O", 0.5543, 0.3728, 0.8919], ["O", 0.2749, 0.0395, 0.5696], ["Be", 0.1055, 0.4253, 0.6971], ["Hf", 0.4622, 0.3269, 0.3162], ["Be", 0.9677, 0.6049, 0.479], ["O", 0.1014, 0.1011, 0.8152], ["O", 0.8298, 0.5331, 0.5152], ["O", 0.3127, 0.2024, 0.268], ["Hf", 0.6185, 0.4171, 0.4939], ["O", 0.9841, 0.6707, 0.7851], ["O", 0.8525, 0.0531, 0.6343], ["O", 0.6375, 0.1266, 0.6267], ["O", 0.1208, 0.4237, 0.3442], ["O", 0.5721, 0.8888, 0.7133], ["O", 0.9979, 0.5881, 0.4185], ["O", 0.1681, 0.1482, 0.5094], ["O", 0.025, 0.3135, 0.6512], ["Hf", 0.8322, 0.2144, 0.5969], ["O", 0.8614, 0.5849, 0.2311], ["Hf", 0.8658, 0.7564, 0.7776], ["O", 0.5375, 0.2454, 0.5601], ["O", 0.7353, 0.5473, 0.6317], ["O", 0.4413, 0.1465, 0.6564], ["H", 0.0278, 0.9396, 0.2296], ["H", 0.7764, 0.5474, 0.2125], ["H", 0.9545, 0.4733, 0.2788], ["H", 0.6765, 0.0856, 0.2948], ["H", 0.478, 0.3473, 0.915], ["H", 0.766, 0.732, 0.8767], ["H", 0.2357, 0.4023, 0.8843], ["H", 0.722, 0.3476, 0.8545]]}, "definitions": "The barrier for holes is the channel's valence edge less the insulator's, and that for electrons is the insulator's conduction edge less the channel's. By our own rule, the glass's valence edge passes over one filled level for every 20 anions, which in oxides usually puts it 0.2 to 0.7 eV under the highest, and with nitrogen can put it further. Its conduction edge passes over up to as many empty levels that are spread over fewer than ten atoms.", "run_times": ["r²SCAN and HSE06 on the channel in our DFT code, 2 runs (3 to 12 atoms): 10 to 58 s each on 16 vCPUs (AMD EPYC).", "melt, quench and vibrations of the glass with PET-MAD, 6 runs (104 atoms): 2,281 to 2,843 s each on 4 vCPUs (AMD EPYC).", "r²SCAN relaxation of the glass in our DFT code, 6 runs (104 atoms): 133 to 531 s each on 16 vCPUs (AMD EPYC).", "levels of the glass in our DFT code, once with HSE06 and twice with dielectric-dependent PBE0, 6 runs (104 atoms): 481 to 760 s each on 16 vCPUs (AMD EPYC).", "melt and quench of the film with PET-MAD, 16 runs (131 atoms): 1,726 to 3,492 s each on 4 vCPUs (AMD EPYC).", "relaxation of the sheet on the film with PET-MAD and D3, 16 runs (167 atoms): 483 to 1,497 s each on 4 vCPUs (AMD EPYC).", "r²SCAN+rVV10 relaxation of the stack in our DFT code, 16 runs (167 atoms): 100 to 223 s each on 16 vCPUs (AMD EPYC, Intel Xeon)."]}